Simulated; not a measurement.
{"property": "core-level binding energies and their shifts (XPS)", "surface": "Ir(111), with a quarter layer of O in fcc hollows (2×2)", "species": "SiH2I2 (diiodosilane), after a reaction on the surface. It is split into HISi (bonded to the surface's Ir and O), OH (with O from the slab, with no bond to the surface) and I (bonded to the surface's Ir). Within the adsorbate 1 Si–H and 1 I–Si bonds opened. Within the slab 3 Ir–O bonds opened.", "structure_from": "r²SCAN+rVV10 in our DFT code relaxed it, after a search with a learned potential. That search was for the whole adsorbate and met this product on the way, so other products may lie lower, and the barrier to it wasn't calculated. In that functional it lies at -4.51 eV from the clean slab and the free adsorbate.", "series": ["Core levels of the products of the adsorption of the disubstituted silanes, SiH2X2, on Ir(111), with a quarter layer of O in fcc hollows (2×2), changing the group X", "Core levels of the products of the adsorption of SiH2I2 on metals with adsorbed O, changing the metal, with its usual cover of O"], "slab": "The slab was cut from the bulk crystal, with 4 atomic layers. The lowest 2 are held at the bulk's places. Here its cell has 64 Ir, 4 O, Si, 2 H and 2 I in all, on 1.02 nm², which makes 0.98 of the added species per nm².", "definition": "A binding energy is the energy that takes one electron out of that atom's core shell, with the other electrons relaxed and the nuclei held, as in the main line of an X-ray photoelectron spectrum (XPS). It counts from the Fermi level. For a shift from a gas, the clean face's work function is added. A shift is this line less the other, so that a positive one is a higher binding energy. Its initial-state part is the change in the depth of the shell's Kohn–Sham level without a hole, and its final-state part is the rest, which is negative where the hole is better screened. Satellites, multiplets and vibrations are left out.", "method": "Plane-wave PAW DFT in VASP 6.6.1, in r²SCAN, RPBE and PBEsol, all on that one structure, with a cutoff of 450 eV, real-space projectors, Gaussian smearing of 0.15 eV, a shifted 3×3 mesh, and the Coulomb kernel cut off across the vacuum. The PAW files are Ir, O, Si_GW, H and I. Each energy is the difference of two self-consistent total energies, with and without the hole (ΔSCF). The hole is spherical and has no spin, and the rest of the core is frozen. The runs have no spin. The electron goes to the Fermi level. Our own classical correction, for a charge and its mirror image with the calculated dipole, takes out the repulsion of the hole's periodic images. Charges are Bader's, from critic2, and count the hole's own. They're only a rough guide to a shift, since a hole makes its atom's basin swell, and the border between two atoms of one element moves easily. So a species' gain of Bader electrons overstates what the hole draws from the slab, most of all where its atom is bonded to the surface. A bond here is a distance within about 0.4 Å of the sum of two covalent radii. For H that is 0.3 Å, so a line's fragment may be named without an H that bridges to the surface.", "scale": "The calculation gives only differences, so each functional is made to match one measured line of each element, which no shift depends on: Si 2p3/2 at 107.1 eV in SiH4 gas (our estimate from the 107.3 eV that Ozaki et al., 2016 give for Si 2p, which we take for the doublet's centre); I 3d5/2 at 627.56 eV in HI gas (as given by Beach, 1985); O 1s at 539.9 eV in H2O gas (as given by Ozaki et al., 2016); Ir 4f7/2 at 60.8 eV from the Fermi level in iridium (as given by the X-Ray Data Booklet).", "known_errors": "Our lab check was on faces of metals, clean and with atoms or small molecules. r²SCAN missed 19 measured shifts of the substrate's own top atoms by 0.07 eV on average, or 20% of their mean size (RPBE by 0.06 eV and PBEsol by 0.06 eV), and by 0.1 at most, and had the right sign in 15 of the 15 of 0.2 eV or more. It missed 34 binding energies by 0.20 eV on average, or 0.05% (RPBE by 0.26 eV and PBEsol by 0.27 eV), and by 0.7 at most. In a change of those from one species or surface to another it missed by 0.29 eV, or 23% of the changes' mean size. That met our own marks. It had no case like this one, with such a species on this sort of substrate, so these values' errors may be larger. On the molecules by which we chose the PAW files, r²SCAN's shifts differed on average from those of all-electron PySCF, whose whole core relaxes, by 0.18 eV for Si (7%; 6 molecules; 0.11 eV in the final-state part alone), 0.05 eV for I (1%; 3 molecules; 0.32 eV in the final-state part alone) and 0.03 eV for O (2%; 8 molecules; 0.05 eV in the final-state part alone). No all-electron calculation has tested the frozen core of Ir. In tests on Al, Cu or Ru, a line moved by 0.02 eV on average and 0.07 at most with the holes twice as far apart, at the same coverage (6 holes, in PBEsol); by 0.01 eV on average and 0.02 at most with a finer k-mesh (6 holes, in PBEsol); by 0.04 eV on average and 0.14 at most with a cutoff of 600 eV and exact projectors (6 holes, in r²SCAN). At the top of a tall species the holes' distance moved one by 0.11 eV. No thicker slab of a metal was tested. No shift of a surface species from a free molecule was checked against measurements, and such a one also has the error of the face's vacuum level. The lines are for this coverage, and include the field of the species in the other cells. In three PBEsol tests outside metals, a quarter of the coverage moved a line by 0.14 to 0.37 eV, or 14 to 27% of the species' change to the vacuum level. A line also depends on its structure: bonds 0.02 Å shorter moved one molecule's Hf 4f by 0.22 eV.", "substrate": {"about": "Its own lines are of a hole in a supercell of 64 atoms of the bulk crystal, at the slab's calculated lattice. The scales' crystals have lattices of their own, so even a pure metal's line can differ a little from the one that sets its scale.", "binding_energy_eV": {"Ir 4f7/2": {"r²SCAN": 60.81, "RPBE": 60.81, "PBEsol": 60.81}}, "clean_face's_work_function_eV": {"r²SCAN": 5.71, "RPBE": 5.47, "PBEsol": 5.73}, "work_function_with_the_species_in_r²SCAN_eV": 5.19}, "lines": [{"line": "Si 2p3/2", "atom": "Si1", "which_is": "Si in HISi, bonded to H and I, and to O and Ir of the surface", "atoms_like_it_with_itself": 1, "bond_lengths_ang": {"H": [1.48], "I": [2.65], "surface O": [1.64], "surface Ir": [2.3]}, "height_over_the_clean_face's_outermost_heavy_atom_ang": 1.1, "binding_energy_eV": {"r²SCAN": 100.35, "RPBE": 100.37, "PBEsol": 100.39}, "shifts": [{"from": "free SiH2I2's Si bonded to 2 H and 2 I", "eV": {"r²SCAN": -1.97, "RPBE": -2.01, "PBEsol": -1.85}, "initial-state_part_in_r²SCAN_eV": 0.23, "final-state_part_in_r²SCAN_eV": -2.2}], "in_r²SCAN": {"bader_charge_without_and_with_the_hole_e": [2.36, 1.43], "species'_gain_of_bader_electrons_with_the_hole": 1.43, "correction_for_the_hole's_images_already_included_eV": -0.02}}, {"line": "I 3d5/2", "atom": "I2", "which_is": "I, bonded to 3 Ir of the surface", "atoms_like_it_with_itself": 1, "bond_lengths_ang": {"surface Ir": [2.73, 2.78, 2.81]}, "height_over_the_clean_face's_outermost_heavy_atom_ang": 1.1, "binding_energy_eV": {"r²SCAN": 619.36, "RPBE": 619.47, "PBEsol": 619.49}, "shifts": [{"from": "free SiH2I2's I bonded to Si", "eV": {"r²SCAN": -1.57, "RPBE": -1.66, "PBEsol": -1.43}, "initial-state_part_in_r²SCAN_eV": 1.75, "final-state_part_in_r²SCAN_eV": -3.32}], "in_r²SCAN": {"bader_charge_without_and_with_the_hole_e": [0.05, 0.19], "species'_gain_of_bader_electrons_with_the_hole": 0.89, "correction_for_the_hole's_images_already_included_eV": 0.0}}, {"line": "I 3d5/2", "atom": "I3", "which_is": "I in HISi, bonded to Si, and to Ir of the surface", "atoms_like_it_with_itself": 1, "bond_lengths_ang": {"Si": [2.65], "surface Ir": [2.7]}, "height_over_the_clean_face's_outermost_heavy_atom_ang": 1.5, "binding_energy_eV": {"r²SCAN": 619.36, "RPBE": 619.45, "PBEsol": 619.44}, "shifts": [{"from": "free SiH2I2's I bonded to Si", "eV": {"r²SCAN": -1.56, "RPBE": -1.67, "PBEsol": -1.48}, "initial-state_part_in_r²SCAN_eV": 1.18, "final-state_part_in_r²SCAN_eV": -2.74}], "in_r²SCAN": {"bader_charge_without_and_with_the_hole_e": [-0.25, 0.09], "species'_gain_of_bader_electrons_with_the_hole": 0.81, "correction_for_the_hole's_images_already_included_eV": -0.02}}, {"line": "O 1s", "atom": "O4", "which_is": "surface O bonded to H, and to Si of the species", "atoms_like_it_with_itself": 1, "bond_lengths_ang": {"H": [0.96], "species Si": [1.64]}, "height_over_the_clean_face's_outermost_heavy_atom_ang": 2.0, "binding_energy_eV": {"r²SCAN": 531.49, "RPBE": 531.49, "PBEsol": 531.51}, "in_r²SCAN": {"bader_charge_without_and_with_the_hole_e": [-1.45, -0.94], "correction_for_the_hole's_images_already_included_eV": -0.04}}, {"line": "Ir 4f7/2", "atom": "Ir5", "which_is": "surface Ir bonded to 9 Ir, and to Si of the species", "atoms_like_it_with_itself": 1, "bond_lengths_ang": {"Ir": "2.66 to 2.76", "species Si": [2.3]}, "height_over_the_clean_face's_outermost_heavy_atom_ang": -1.2, "binding_energy_eV": {"r²SCAN": 60.66, "RPBE": 60.65, "PBEsol": 60.63}, "shifts": [{"from": "the substrate's own line", "eV": {"r²SCAN": -0.15, "RPBE": -0.16, "PBEsol": -0.18}, "initial-state_part_in_r²SCAN_eV": -0.37, "final-state_part_in_r²SCAN_eV": 0.22}], "in_r²SCAN": {"bader_charge_without_and_with_the_hole_e": [-0.6, -0.72], "correction_for_the_hole's_images_already_included_eV": 0.0}}, {"line": "Ir 4f7/2", "atom": "Ir6", "which_is": "surface Ir bonded to 9 Ir, and to I of the species", "atoms_like_it_with_itself": 2, "bond_lengths_ang": {"Ir": "2.66 to 2.82", "species I": [2.73]}, "height_over_the_clean_face's_outermost_heavy_atom_ang": -1.2, "binding_energy_eV": {"r²SCAN": 60.31, "RPBE": 60.32, "PBEsol": 60.34}, "shifts": [{"from": "the substrate's own line", "eV": {"r²SCAN": -0.5, "RPBE": -0.49, "PBEsol": -0.47}, "initial-state_part_in_r²SCAN_eV": -0.51, "final-state_part_in_r²SCAN_eV": 0.01}], "in_r²SCAN": {"bader_charge_without_and_with_the_hole_e": [-0.06, -0.21], "range_of_the_like_atoms'_initial-state_shifts_from_this_one_eV": [0.0, 0.06], "correction_for_the_hole's_images_already_included_eV": 0.0}}, {"line": "Ir 4f7/2", "atom": "Ir7", "which_is": "surface Ir bonded to O and 9 Ir, and to I of the species", "atoms_like_it_with_itself": 2, "bond_lengths_ang": {"O": [2.07], "Ir": "2.65 to 2.86", "species I": [2.78]}, "height_over_the_clean_face's_outermost_heavy_atom_ang": -1.2, "binding_energy_eV": {"r²SCAN": 60.65, "RPBE": 60.66, "PBEsol": 60.67}, "shifts": [{"from": "the substrate's own line", "eV": {"r²SCAN": -0.15, "RPBE": -0.15, "PBEsol": -0.14}, "initial-state_part_in_r²SCAN_eV": -0.16, "final-state_part_in_r²SCAN_eV": 0.01}], "in_r²SCAN": {"bader_charge_without_and_with_the_hole_e": [0.2, 0.04], "correction_for_the_hole's_images_already_included_eV": 0.0}}], "agreement_of_the_functionals": {"shifts_whose_sign_they_agree_on": 6, "shifts_whose_sign_they_disagree_on": 0, "their_mean_span": "0.11 eV, or 11% of the shifts' mean size"}, "clean_face's_top_atoms'_binding_energies_in_r²SCAN_eV": ["O bonded to 3 Ir, 0.0 Å deep: 530.22", "Ir bonded to O and 9 Ir, 1.2 Å deep: 60.71", "Ir bonded to 9 Ir, 1.3 Å deep: 60.08", "Ir bonded to 12 Ir, 3.4 Å deep: 60.88"], "structure": {"about": "In Å, with z along the outward normal. The atoms with lines are numbered, and the rest of the species and the slab's nearest atoms follow.", "cell_ang": [[10.844, 0.0, 0.0], [-5.422, 9.391, 0.0], [0.0, 0.0, 20.0]], "atoms": ["Si1 0.00 0.00 0.00", "I2 -3.93 -0.76 -0.03", "I3 2.62 0.03 0.39", "O4 -0.58 1.26 0.86", "Ir5 0.02 -0.06 -2.30", "Ir6 -2.65 -0.03 -2.33", "Ir7 -5.43 -0.10 -2.28", "H -0.36 -1.17 0.83", "H -0.57 2.12 0.41", "O -5.42 1.63 -1.12", "Ir -6.72 -2.42 -2.33", "Ir -1.33 0.71 -4.52", "Ir -1.34 2.31 -2.40", "Ir -1.25 -2.42 -2.33", "Ir 2.72 -0.04 -2.30", "Ir 1.36 -2.41 -2.32", "Ir -5.38 -1.62 -4.52", "Ir -6.72 0.71 -4.51", "Ir -4.02 0.72 -4.55", "Ir -4.08 -2.46 -2.27", "Ir 0.04 -1.63 -4.54", "Ir -2.66 -1.62 -4.55", "Ir 1.40 0.71 -4.54", "Ir -3.97 2.36 -2.32", "Ir 1.40 2.32 -2.40", "Ir -6.81 2.36 -2.34", "O -2.60 -3.28 -1.08", "O -8.09 -3.21 -1.05"]}, "run_times": ["the ground state of a slab in VASP, in PBEsol and then RPBE and then r²SCAN (73 atoms): 1,832 s on 16 vCPUs (AMD EPYC).", "a core hole of a slab in VASP, in PBEsol and then RPBE and then r²SCAN, 7 runs (73 atoms): 1,834 to 3,449 s each on 16 vCPUs (AMD EPYC, Intel Xeon)."]}